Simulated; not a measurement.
{"formula": "ZrCoZn4", "space_group": "Pmma", "property": "altermagnetism and spin splitting", "method": {"name": "r²SCAN", "program": "dft", "known_error": "Its classing of a given order agreed with a second analysis for all 137 antiferromagnets in our tests, so it is as sure as the calculated order and structure."}, "notes": ["The remaining notes are on the crystal's structure and ground state.", "r²SCAN puts the magnetic metals Cr, Fe and Co too low in energy beside many of their compounds, so one that has been made can seem unstable, most of all where that element is among its competing phases.", "r²SCAN can give a metal moments that are too large, or that the real one lacks, and can choose the wrong order."], "values": {"is_altermagnet": false, "largest_spin_moment_within_a_sphere_μB": 0.8}, "structure": {"cell": {"a": 6.791, "b": 4.043, "c": 6.499}, "sites": [["Zr", "2e", 0.25, 0, 0.385], ["Co", "2e", 0.25, 0, 0.7569], ["Zn", "2a", 0, 0, 0], ["Zn", "2f", 0.25, 0.5, 0.0448], ["Zn", "4j", 0.0562, 0.5, 0.6865]], "relaxed_in": "r²SCAN", "starting_structure": "a calculated one from the Alexandria database"}, "ground_state": {"method": "r²SCAN", "program": "dft", "energy_above_hull_meV_per_atom": 58, "magnetic_order": "antiferromagnetic"}, "notes_on_the_results": {"notes": ["In the calculated order, spins are opposed in all of the Co–Co pairs at 4.04 Å and in half at 4.64 Å. The real crystal's pattern can be another.", "It isn't an altermagnet, since a translation takes one spin's atoms to the other's, which makes the two spins' bands the same at every k-point. None of the orders that were searched is one."]}}